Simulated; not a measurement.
{"formula": "Ni3Ru2Pt4", "space_group": "C2/m", "property": "plasma frequency and Fermi velocity", "method": {"name": "r²SCAN", "program": "The DFT code and BoltzTraP2 26.3.1", "known_error": "In our tests on 28 metals, its plasma frequencies missed the measured ones by 13% in the median and were mostly too high, most of all in the magnets Fe and FeSn, at 1.7 and 2.6 times the measured."}, "notes": ["BoltzTraP2 interpolated the bands from 9928 irreducible k-points. The sums over the Fermi surface are at 300 K, without spin–orbit coupling. The plasma frequency is Drude's, unscreened. All electrons are taken to have one mean free path λ, which isn't calculated. Correlations that make electrons heavier are left out.", "These are the figures of the magnetic order that is given, and can change much with that order.", "The remaining notes are on the crystal's structure and ground state.", "The magnetic orders were compared without spin–orbit coupling, which is strong on Ru, and can change which is lowest.", "r²SCAN can give a metal moments that are too large, or that the real one lacks, and can choose the wrong order."], "caution": "The crystal's structure or ground state is in some doubt; see the notes after the results.", "values": {"plasma_frequency_eV": 3.58, "rms_fermi_velocity_1e5_m_per_s": 2.47, "resistivity_times_mean_free_path_1e-16_ohm_m2": 11.1, "lowest_plasma_frequency_eV": 2.92, "highest_plasma_frequency_eV": 4.01, "resistivity_times_mean_free_path_along_best_axis_1e-16_ohm_m2": 9.39, "resistivity_times_mean_free_path_along_worst_axis_1e-16_ohm_m2": 14.6, "spin_polarisation_of_current_percent": 2}, "structure": {"cell": {"a": 8.478, "b": 3.795, "c": 7.986, "beta": 109.15}, "sites": [["Ni", "2a", 0, 0, 0], ["Ni", "4i", 0.3322, 0, 0.4476], ["Ru", "4i", 0.3277, 0, 0.7673], ["Pt", "4i", 0.0076, 0, 0.3352], ["Pt", "4i", 0.3342, 0, 0.1112]], "relaxed_in": "r²SCAN", "starting_structure": "a calculated one from the Alexandria database"}, "ground_state": {"method": "r²SCAN", "program": "dft", "energy_above_hull_meV_per_atom": 102, "magnetic_order": "ferromagnetic", "kind_of_order_is_decided_in_this_method": false}, "notes_on_the_results": {"notes": ["The plasma frequency is 4.01 eV at 14° from the normal to the ab plane, 3.73 along b and 2.92 at 14° from a, with a root mean square of 3.58.", "The resistivity times λ is 9.39 × 10⁻¹⁶ Ω m² at 10° from the normal to the ab plane, 10.5 along b and 14.6 at 10° from a, with a harmonic mean of 11.1.", "The mean plasma frequency is 2.55 eV for the majority spin and 2.51 eV for the minority spin, which add in squares. In these sums the two spins have 0.58 and 0.50 states per eV and atom, with root-mean-square velocities of 2.40 and 2.54 × 10⁵ m/s. With one relaxation time, the current's spin polarisation is 2%, in favour of the majority spin.", "The remaining notes are on the crystal's structure and ground state.", "The magnetic order is undecided, since the lowest states are too close to rank with confidence."]}, "run_times": {"this_property": ["r²SCAN single point with band energies, 40 runs (9 atoms, 784 k-points, spin-polarised): from 25 s (bands at 320 k-points) to 2.5 min (bands at 449 k-points) on 16 vCPUs, summing to 35 min.", "BoltzTraP2, band interpolation and Boltzmann transport, 3 runs (9 atoms): from 6 s (18 bands, 184 irreducible k-points) to 13 s (21 bands, 1,320 irreducible k-points) on 4 vCPUs (Intel Xeon), summing to 26 s.", "BoltzTraP2, band interpolation and Boltzmann transport, 2 runs (9 atoms, 21 bands): 40 s (3,588 irreducible k-points) and 5.2 min (9,928 irreducible k-points) on 32 vCPUs (Intel Xeon).", "Together these used 12 vCPU-hours."]}}